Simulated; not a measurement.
{"formula": "PdPtSe4", "space_group": "C2/m", "property": "one free layer's structure and bands, and the energy to peel it off the crystal", "method": {"name": "r²SCAN+rVV10, with HSE06 for the gap that is marked so", "program": "dft", "known_error": "In our tests its exfoliation energies lay within the wide scatter of measurements for three crystals and 35% under the one measurement for a fourth, the gaps of 11 monolayers were on average a fifth narrower than tunnelling spectra give on a substrate (which itself narrows them), and the ionisation energies of three dichalcogenides were within 0.15 eV of the usual values on a substrate, so that with the narrow gaps their affinities came out 0.4 to 0.6 eV too large, while wide-gap BN's ionisation energy was 1.5 eV too small. Those tests were all without HSE06."}, "notes": ["Energies are for each Å² that the layer has in the crystal.", "X lies along the layer's a, and Y along its b.", "The layer's other figures leave out spin–orbit coupling.", "The shortest contact between the crystal's layers is Se–Se.", "The layer was relaxed with about 14 Å of vacuum between its images, keeping its symmetry, and wasn't tested for distortions or unstable vibrations. Its cell is converged to about 0.3% by its stress, with any steps made between relaxations in fixed cells.", "The space group and the ground state are the bulk crystal's, as are the sizes of the errors in the later notes, though their warnings about the method hold for the layer too."], "caution": "Some of these results are doubtful; see the notes after them.", "values": {"exfoliation_energy_meV_per_Å2": 25.5, "exfoliation_energy_meV_per_atom": 103, "layer_band_gap_eV": 0.87, "layer_gap_is_direct": false, "layer_least_direct_gap_eV": 1.17, "layer_valence_top_at": "Γ", "layer_conduction_bottom_at": "Y", "layer_band_gap_hse06_eV": 1.16, "layer_band_gap_with_spin_orbit_eV": 0.68, "layer_ionisation_energy_eV": 5.82, "layer_electron_affinity_eV": 4.95, "layer_magnetic_order": "none", "layer_thickness_between_outermost_nuclei_Å": 2.66, "layer_strain_when_freed_percent": -1.9, "layer_spacing_in_the_crystal_Å": 5.02, "shortest_contact_between_layers_Å": 3.23}, "structure": {"free_layer": {"layer_group_in_its_standard_setting": "p2/m11", "cell": {"a": 3.674, "b": 6.36, "gamma": 90.0}, "columns": ["element", "x", "y", "height_Å"], "atoms": [["Pd", 0.0, 0.0, 0.0], ["Pt", 0.5, 0.5, 0.0], ["Se", 0.0, 0.6658, -1.332], ["Se", 0.5, 0.1671, -1.33], ["Se", 0.5, 0.8329, 1.33], ["Se", 0.0, 0.3342, 1.332]], "relaxed_in": "r²SCAN+rVV10"}, "bulk_crystal": {"cell": {"a": 11.949, "b": 3.747, "c": 6.486, "beta": 122.83}, "sites": [["Pd", "2a", 0, 0, 0], ["Pt", "2d", 0, 0.5, 0.5], ["Se", "4i", 0.1276, 0, 0.4619], ["Se", "4i", 0.3699, 0, 0.0383]], "relaxed_in": "r²SCAN+rVV10", "starting_structure": "a calculated one from the Alexandria database"}}, "ground_state": {"method": "r²SCAN+rVV10", "program": "dft", "energy_above_hull_meV_per_atom": 3, "magnetic_order": "none"}, "notes_on_the_results": {"notes": ["Those differ slightly, which adds to the error of any difference between the runs, and can by itself fail a check.", "Where the edges lie is less sure than the gap, since other valleys may come close.", "In HSE06, by the DFT code, at the same positions and without spin–orbit coupling, the layer's gap is 1.16 eV, indirect by 0.43 eV. The crystal's gap in HSE06 is zero.", "In the DFT code's r²SCAN+rVV10, the layer's gap is 0.68 eV with spin–orbit coupling and 0.87 eV without."]}, "run_times": {"this_property": ["r²SCAN+rVV10 single point, 11 runs (6 atoms, 1,755 k-points): 19 to 39 s each on 16 vCPUs (AMD EPYC), summing to 5.2 min.", "r²SCAN+rVV10 single point, 3 runs (6 atoms): from 11 s (30 k-points) to 21 s (135 k-points, cell with vacuum) on 4 vCPUs (AMD EPYC), summing to 45 s.", "r²SCAN+rVV10 relaxation in a fixed cell, 4 runs (6 atoms, 135 k-points, cell with vacuum, 4 steps): 10 to 15 s each on 16 vCPUs (AMD EPYC), summing to 47 s.", "r²SCAN+rVV10 single point with band energies, 2 runs (6 atoms, 45 k-points, bands at 115 k-points, cell with vacuum): 9 s each on 16 vCPUs (AMD EPYC).", "r²SCAN+rVV10 single point with band energies, 4 runs (6 atoms, 45 k-points, cell with vacuum): from 20 s (bands at 40 k-points) to 22 s (bands at 25 k-points) on 4 vCPUs (AMD EPYC), summing to 85 s.", "HSE06 single point with band energies (6 atoms, 70 k-points, bands at 8 k-points): 28 s on 32 vCPUs (AMD EPYC).", "HSE06 single point with band energies (6 atoms, 135 k-points, bands at 7 k-points): 18 s on 16 vCPUs (AMD EPYC).", "HSE06 single point (6 atoms, 70 k-points): 22 s on 32 vCPUs (AMD EPYC).", "HSE06 single point (6 atoms, 135 k-points): 60 s on 16 vCPUs (AMD EPYC).", "r²SCAN+rVV10+SOC single point with band energies, 2 runs (6 atoms, 30 k-points): 13 s (bands at 14 k-points) and 23 s (with a search for the band edges over many further k-points) on 16 vCPUs (AMD EPYC).", "Together these used 2.8 vCPU-hours."]}}